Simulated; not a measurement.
{"formula": "Ba3Nb6Si4O26", "space_group": "P-62m", "property": "electric field gradients and quadrupole couplings", "method": {"name": "r²SCAN", "program": "dft", "known_error": "In our tests on 74 crystals, 83 quadrupole couplings of various elements lay typically 10% from the measured ones, and within 25% four times in five, though small ones can be far off."}, "notes": ["The gradients are for atoms at rest. Vzz is the tensor's principal value of largest size. A coupling is the size of eQVzz/h, for the isotope's tabulated quadrupole moment Q (Stone, IAEA, INDC(NDS)-0833, 2021). A site's number counts its element's sites in the structure's order.", "The remaining notes are on the crystal's structure and ground state.", "The gap in r²SCAN is typically 20 to 30% too narrow, by our tests."], "caution": "Some of these results are doubtful; see the notes after them.", "values": {"sites": {"Ba": {"Vzz_1e21_V_per_m2": 2.0, "asymmetry": 0.11, "isotope": "137Ba", "quadrupole_coupling_size_MHz": 11.4, "highest_NQR_line_MHz": 5.73}, "Nb": {"Vzz_1e21_V_per_m2": -6.56, "asymmetry": 0.05, "Vzz_axis": "towards a neighbouring O", "isotope": "93Nb", "quadrupole_coupling_size_MHz": 50.8, "highest_NQR_line_MHz": 8.46}, "Si": {"Vzz_1e21_V_per_m2": 0.25, "asymmetry": 0.0}, "O1": {"Vzz_1e21_V_per_m2": 9.6, "asymmetry": 0.0, "isotope": "17O", "quadrupole_coupling_size_MHz": 5.94, "highest_NQR_line_MHz": 1.78}, "O2": {"Vzz_1e21_V_per_m2": -1.48, "asymmetry": 0.6, "isotope": "17O", "quadrupole_coupling_size_MHz": 0.913, "highest_NQR_line_MHz": 0.258}, "O3": {"Vzz_1e21_V_per_m2": -0.71, "asymmetry": 0.89, "isotope": "17O", "quadrupole_coupling_size_MHz": 0.442, "highest_NQR_line_MHz": 0.119}, "O4": {"Vzz_1e21_V_per_m2": -1.39, "asymmetry": 0.69, "isotope": "17O", "quadrupole_coupling_size_MHz": 0.861, "highest_NQR_line_MHz": 0.24}, "O5": {"Vzz_1e21_V_per_m2": 5.2, "asymmetry": 0.3, "isotope": "17O", "quadrupole_coupling_size_MHz": 3.22, "highest_NQR_line_MHz": 0.949}}}, "structure": {"cell": {"a": 9.05, "c": 7.713}, "sites": [["Ba", "3f", 0.3978, 0, 0], ["Nb", "6i", 0.7619, 0, 0.2565], ["Si", "4h", "1/3", "2/3", 0.2924], ["O", "2d", "1/3", "2/3", 0.5], ["O", "3f", 0.7746, 0, 0], ["O", "3g", 0.7156, 0, 0.5], ["O", "6i", 0.1772, 0, 0.2703], ["O", "12l", 0.1837, 0.696, 0.2138]], "relaxed_in": "r²SCAN", "starting_structure": "a measured one from the Crystallography Open Database"}, "ground_state": {"method": "r²SCAN", "program": "dft", "energy_above_hull_meV_per_atom": 0, "magnetic_order": "none"}, "notes_on_the_results": {"notes": ["Among the atoms of Nb, Vzz lies along 6 different directions.", "By Löwdin's projections, Nb's d orbitals hold 2.96 electrons, and dxy + dx²−y² − (dxz + dyz)/2 − dz² is −0.07, with z along the axis of Vzz. These counts move charge from anions to cations, so they compare only between sites with like neighbours, and to about 0.03 electron. A positive imbalance makes Vzz more positive, but uneven p orbitals, which aren't counted, often outweigh it.", "Where the asymmetry is near 1, Vzz's sign and axis say little."]}, "run_times": {"this_property": ["r²SCAN single point with electric field gradients (39 atoms, 80 k-points): 18 s on 16 vCPUs (AMD EPYC).", "r²SCAN single point (39 atoms, 80 k-points): 25 s on 16 vCPUs (AMD EPYC).", "Together these used 11 vCPU-minutes."]}}